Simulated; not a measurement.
{"material": "amorphous Ge₈₆Ti₁₄ oxide", "family": "optical oxide films and glasses", "design": {"base": "Ge", "second": "Ti", "second_percent": 14, "third": null, "third_percent": 0, "fourth": null, "fourth_percent": 0}, "nominal_atomic_percent": {"Ge": 28.67, "O": 66.67, "Ti": 4.67}, "method": "One cell of this glass, which learned potentials quenched from the melt and DFT then relaxed. One cell's values scatter about the glass's. Springs kept the hot anions from pairing. So fast a quench leaves more disorder than a real glass has, and the composition may really crystallise or unmix. VASP then calculated the cells in r²SCAN+rVV10 at one k-point, without spin. A cell counts as relaxed if no force is over 0.15 eV/Å. A learned potential proposes how the ions follow a strain or a field, and directions in which it slides are pinned. That can leave one cell's modulus a fifth too high. The moduli are Voigt's averages, an upper bound. Neighbours are counted within 1.32 times the cation's usual distance to its three nearest anions, and their means are over the cations. The mean bond length averages each kind of bond's median. The formation energy is from the elements' crystals and molecules, whose runs had their own cutoff and k-meshes, with no correction. The electrons' responses are plain r²SCAN's. The spectrum is of independent electrons on a finer mesh, with the empty bands raised by HSE06's shift. Tauc's line is fitted where α is 30,000 to 200,000 per cm, and no gap is given where it ends well below the cells' lowest transitions. The index is at 633 nm, from ε∞ in a finite field, with that spectrum's dispersion.", "check_against_measurements": {"summary": "Against measurements on dense films and bulk glasses of oxides and oxynitrides, this method's mean error, and its root-mean-square error in a change, were: density 1% low and 5% (45 cases); Young's modulus 18% low and 21% (29 cases); index 1% high and 3% (34 cases); dielectric constant κ 3% low and 37% (76 cases); Tauc gap 13% low and 23% (31 cases, and 1 with no value). Over amorphous materials of all sorts, they were 1% high and 2% for 50 bond lengths, and 1% high and 13% for 53 coordination numbers. No formation energy or thermal conductivity was compared.", "properties": {"density": {"bar": "met", "least_change_taken_as_resolved": "12%"}, "Young's modulus": {"bar": "missed, with an error in a change of 21% (23% among films), against a bar of 11% and 64% for predicting no change", "least_change_taken_as_resolved": "26%"}, "refractive index": {"bar": "missed, with an error in a change of 4.1% among films, against a bar of 3.5% and 19% for predicting no change", "least_change_taken_as_resolved": "7%"}, "dielectric constant κ": {"bar": "missed, with an error in a change of 37% (45% among films), against a bar of 15% and 90% for predicting no change", "least_change_taken_as_resolved": "57%"}, "Tauc gap": {"bar": "missed, with an error in a change of 23%, against a bar of 9% and 39% for predicting no change", "least_change_taken_as_resolved": "26%"}, "mean bond length": {"bar": "missed, with an error in a change of 2.7% among films, against a bar of 2% and 22% for predicting no change", "least_change_taken_as_resolved": "4%"}, "mean coordination number": {"bar": "missed, with an error in a change of 13% (15% among films), against a bar of 10% and 69% for predicting no change", "least_change_taken_as_resolved": "17%"}}}, "atoms_in_the_cell": {"Ge": 29, "O": 68, "Ti": 5}, "density_g_per_cm3": 3.392, "youngs_modulus_gpa": 38.994, "mean_coordination": 4.118, "mean_bond_length_angstrom": 1.767, "formation_energy_ev_per_atom": -1.931, "static_dielectric_constant": 5.867, "refractive_index": 1.657, "tauc_gap_ev": 4.988, "bulk_modulus_gpa": 21.422, "shear_modulus_gpa": 16.294, "electronic_dielectric_constant": 2.679, "hse06_gap_between_levels_at_gamma_ev": 5.137, "failures": [], "structure_from_the_learned_potential": {"cubic_cell_side_angstrom": 12.006, "positions_angstrom": {"Ge": [[4.822, 11.708, 7.04], [5.937, 0.39, 11.834], [10.841, 10.937, 1.369], [10.935, 1.329, 11.148], [9.174, 8.967, 11.576], [10.039, 5.039, 5.496], [0.959, 1.029, 2.927], [2.873, 11.55, 4.647], [3.708, 2.264, 1.551], [5.948, 0.391, 4.217], [4.26, 1.555, 9.582], [3.299, 4.503, 9.015], [5.423, 8.686, 7.284], [0.424, 3.753, 4.065], [9.49, 9.221, 8.409], [8.027, 7.017, 6.787], [0.855, 4.761, 6.819], [3.34, 6.645, 6.66], [1.938, 9.235, 11.471], [3.522, 7.898, 1.825], [11.403, 11.57, 8.572], [5.768, 4.773, 6.995], [7.405, 3.357, 4.77], [8.63, 11.974, 3.256], [1.616, 0.22, 10.433], [6.147, 3.942, 2.138], [9.983, 11.14, 6.001], [3.973, 5.118, 0.299], [11.6, 7.856, 0.788]], "O": [[3.888, 8.297, 6.465], [4.878, 4.099, 8.31], [0.617, 8.101, 11.404], [6.1, 11.985, 5.895], [6.856, 1.885, 3.994], [7.182, 5.667, 7.52], [4.881, 1.109, 1.006], [6.952, 11.423, 3.17], [10.696, 0.584, 0.72], [1.709, 0.839, 4.495], [6.341, 3.388, 6.14], [2.697, 9.237, 1.041], [3.113, 6.558, 0.743], [5.558, 10.697, 11.802], [0.294, 6.6, 1.757], [1.222, 10.83, 11.422], [2.234, 1.371, 1.779], [11.12, 9.822, 8.676], [3.263, 6.323, 8.413], [5.314, 7.774, 11.364], [0.667, 1.581, 11.006], [0.126, 11.522, 2.611], [3.897, 5.459, 10.538], [0.255, 7.904, 4.193], [9.5, 10.688, 2.48], [3.313, 11.261, 6.291], [8.91, 10.241, 7.085], [6.84, 8.243, 6.338], [3.216, 2.915, 9.822], [7.294, 3.151, 1.088], [11.174, 5.033, 4.139], [5.144, 8.487, 2.008], [1.65, 4.285, 8.287], [7.745, 8.962, 0.551], [5.382, 10.31, 7.916], [9.026, 1.505, 2.538], [8.609, 9.167, 9.925], [11.898, 2.396, 3.123], [0.88, 3.389, 5.72], [7.635, 0.524, 0.239], [1.764, 6.14, 6.044], [11.669, 9.287, 1.89], [3.003, 8.728, 10.176], [7.009, 4.554, 3.535], [10.365, 10.209, 11.819], [4.687, 3.119, 2.744], [4.636, 5.668, 5.987], [3.207, 3.572, 0.476], [2.034, 10.13, 4.081], [1.669, 4.726, 3.362], [10.024, 7.508, 0.126], [9.786, 2.586, 11.497], [5.527, 5.22, 1.09], [2.762, 7.363, 3.286], [9.297, 7.583, 7.841], [9.063, 3.569, 5.326], [5.809, 1.359, 10.37], [4.281, 0.139, 3.739], [11.126, 5.141, 6.91], [11.117, 10.207, 5.05], [5.485, 7.733, 8.735], [10.958, 0.177, 7.006], [4.523, 1.162, 7.91], [9.02, 0.116, 4.96], [8.928, 6.387, 5.412], [10.418, 0.412, 9.747], [1.094, 11.862, 8.797], [3.335, 0.315, 10.437]], "Ti": [[5.969, 9.058, 0.457], [0.284, 9.645, 3.812], [8.61, 1.934, 0.82], [1.15, 6.52, 3.348], [4.226, 7.398, 9.976]]}}, "structure_relaxed_by_dft": {"cubic_cell_side_angstrom": 11.89, "positions_angstrom": {"Ge": [[4.819, 11.652, 6.944], [5.868, 0.388, 11.691], [10.848, 10.754, 1.361], [10.962, 1.311, 11.114], [9.088, 8.868, 11.473], [9.953, 5.004, 5.416], [0.878, 0.951, 2.839], [2.817, 11.422, 4.604], [3.575, 2.241, 1.53], [5.878, 0.361, 4.077], [4.298, 1.598, 9.437], [3.256, 4.496, 8.97], [5.375, 8.634, 7.167], [0.474, 3.615, 4.076], [9.349, 9.162, 8.316], [7.946, 6.977, 6.618], [0.809, 4.701, 6.806], [3.297, 6.582, 6.553], [1.96, 9.177, 11.384], [3.442, 7.87, 1.903], [11.3, 11.482, 8.487], [5.712, 4.691, 6.909], [7.326, 3.288, 4.737], [8.56, 11.848, 3.128], [1.675, 0.249, 10.264], [5.956, 3.952, 2.211], [9.823, 11.074, 5.948], [3.804, 5.137, 0.356], [11.533, 7.675, 0.775]], "O": [[3.836, 8.241, 6.354], [4.856, 4.097, 8.287], [0.671, 8.0, 11.291], [6.079, 11.855, 5.758], [6.796, 1.865, 3.848], [7.153, 5.591, 7.338], [4.801, 1.172, 0.926], [6.882, 11.29, 3.011], [11.152, 0.512, 0.781], [1.717, 0.875, 4.394], [6.269, 3.25, 6.117], [2.665, 9.24, 1.104], [2.976, 6.609, 0.742], [5.491, 10.579, 11.707], [0.3, 6.412, 1.761], [1.245, 10.771, 11.287], [2.138, 1.261, 1.658], [10.994, 9.732, 8.563], [3.231, 6.295, 8.315], [5.295, 7.68, 11.294], [0.763, 1.679, 10.748], [0.095, 11.28, 2.774], [3.814, 5.457, 10.474], [0.162, 7.717, 4.202], [9.424, 10.549, 2.386], [3.277, 11.215, 6.257], [8.715, 10.227, 7.05], [6.752, 8.191, 6.158], [3.217, 2.904, 9.783], [7.095, 3.236, 1.09], [11.163, 4.97, 4.118], [5.085, 8.413, 2.08], [1.595, 4.27, 8.291], [7.691, 8.856, 0.616], [5.36, 10.249, 7.835], [9.012, 1.482, 2.385], [8.474, 9.059, 9.838], [11.72, 2.331, 3.098], [0.855, 3.282, 5.757], [7.562, 0.556, 0.237], [1.713, 6.047, 5.962], [11.606, 9.106, 1.88], [3.039, 8.704, 10.078], [6.848, 4.555, 3.596], [10.257, 10.14, 11.682], [4.524, 3.052, 2.787], [4.574, 5.572, 5.885], [3.025, 3.595, 0.53], [1.983, 9.949, 4.161], [1.728, 4.572, 3.364], [9.947, 7.392, 0.09], [9.775, 2.524, 11.504], [5.315, 5.268, 1.227], [2.687, 7.261, 3.343], [9.198, 7.536, 7.698], [9.002, 3.515, 5.227], [5.845, 1.359, 10.219], [4.216, 0.041, 3.618], [10.969, 5.094, 6.879], [10.931, 10.018, 5.098], [5.487, 7.667, 8.614], [10.799, 0.243, 6.943], [4.567, 1.27, 7.75], [8.924, 0.16, 4.837], [8.867, 6.364, 5.242], [10.361, 0.408, 9.729], [1.129, 11.726, 8.64], [3.402, 0.28, 10.219]], "Ti": [[5.916, 8.959, 0.524], [0.236, 9.469, 3.869], [8.414, 2.048, 0.787], [1.097, 6.352, 3.39], [4.23, 7.363, 9.873]]}}, "run_times": ["melt and quench on the learned potential PET-MAD-S 1.6 (with VASP's single points, to correct its pressure), 6 runs (99 to 102 atoms): 6,159 to 11,941 s each on 4 vCPUs (AMD EPYC, Intel Xeon).", "r²SCAN+rVV10 relaxation in VASP, 6 runs (99 to 102 atoms): 1,072 to 2,729 s each on 16 vCPUs (AMD EPYC, Intel Xeon).", "r²SCAN response to a field in VASP, 4 runs (99 to 102 atoms): 2,887 to 5,015 s each on 16 vCPUs (AMD EPYC).", "r²SCAN response to a field in VASP (again, by damped steps, as the Born charges had missed their sum rule), 3 runs (99 to 102 atoms): 2,567 to 3,823 s each on 16 vCPUs (AMD EPYC, Intel Xeon).", "r²SCAN+rVV10 force constants in VASP, 4 runs (99 to 102 atoms): 1,531 to 2,238 s each on 16 vCPUs (AMD EPYC).", "r²SCAN+rVV10 elastic constants in VASP, 6 runs (99 to 102 atoms): 2,401 to 3,659 s each on 16 vCPUs (AMD EPYC, Intel Xeon).", "HSE06 levels in VASP, 4 runs (99 to 102 atoms): 272 to 546 s each on 16 vCPUs (AMD EPYC, Intel Xeon).", "r²SCAN optical spectrum in VASP, 4 runs (99 to 102 atoms): 766 to 1,309 s each on 16 vCPUs (AMD EPYC, Intel Xeon)."]}